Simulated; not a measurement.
{"formula": "TlAg3ZrSe4", "space_group": "P-43m", "property": "refractive index and optical absorption", "method": {"name": "r²SCAN+rVV10 by independent particles, moved to HSE06's gap, without excitons, local fields, phonons or spin–orbit coupling", "program": "dft", "known_error": "In our tests on 54 crystals with direct gaps over 1.2 eV, it missed the refractive index measured below the gap by 3% on average, while Abbe numbers were about a quarter too high, and absorption near the edge was often only half the measured."}, "notes": ["If p, d or f levels of Tl form a band edge, spin–orbit coupling mixes them, which can brighten a weak or forbidden transition, though not one that parity forbids.", "The onsets share the error of HSE06's gap. In our tests on nine compounds of Cu with an early transition metal, HSE06 was usually too wide, by 0.3 eV on average, and in two such oxides of Ag it was within 0.25.", "The remaining notes are on the crystal's structure and ground state.", "r²SCAN+rVV10 puts Cu's and Ag's filled d levels too high, so such a compound's gap is typically 0.6 to 1.1 eV too narrow, and can close."], "caution": "Some of these results are doubtful; see the notes after them.", "structure": {"cell": {"a": 6.428}, "sites": [["Tl", "1a", 0, 0, 0], ["Ag", "3c", 0, 0.5, 0.5], ["Zr", "1b", 0.5, 0.5, 0.5], ["Se", "4e", 0.2724, 0.2724, 0.2724]], "relaxed_in": "r²SCAN+rVV10", "starting_structure": "a calculated one from the Open Quantum Materials Database"}, "values": {"refractive_index_at_long_wavelengths": 2.5, "electronic_permittivity": 6.27, "refractive_index_at_589_nm": 2.72, "abbe_number": 8.7, "onset_of_direct_absorption_at_1_per_μm_eV": 3.16, "onset_above_band_gap_eV": 0.59, "onset_of_direct_absorption_at_10_per_μm_eV": 3.32, "direct_absorption_at_589_nm_per_μm": 0, "efficiency_of_an_ideal_solar_cell_0.5_μm_thick_by_direct_absorption_percent": 2.5}, "ground_state": {"method": "r²SCAN+rVV10", "program": "dft", "energy_above_hull_meV_per_atom": 101, "magnetic_order": "none"}, "notes_on_the_results": {"notes": ["Every transition is moved up by 0.56 eV, which makes the least direct gap 3.09 eV, as in HSE06. The band gap in HSE06 is 2.57 eV, and without phonons nothing is absorbed between the two.", "The transition across r²SCAN+rVV10's least direct gap, at X, is forbidden or nearly so: its Kane energy 2|p|²/m is under 0.01 eV. The first transition at that point whose mean Kane energy is 1 eV or more lies 0.84 eV higher.", "Up to 10 eV, the mean ε₂, smoothed by 0.1 eV, has peaks of 14 at 4.3 eV, 7.4 at 5.6 eV and 7.5 at 7.8 eV.", "Sunlight (AM1.5G) offers 5.4 mA/cm² above the band gap of 2.57 eV, of which a film 500 nm thick on a mirror, with no reflection at its front, absorbs 1.2 by direct transitions. With only the radiative loss of a perfect absorber with that gap, a film's efficiency would be 2.5%. With so indirect a gap a real film also absorbs with a phonon's help, as silicon does, and could be far more efficient.", "Spin–orbit coupling, which is left out, narrows the least direct gap by 0.09 eV, and may move the onsets by as much."]}, "run_times": {"this_property": ["HSE06 single point (9 atoms, 32 k-points): 18 s on 16 vCPUs (Intel Xeon).", "r²SCAN+rVV10 single point with independent-particle optics (9 atoms, 54 k-points, 126 bands, k·p interpolation between the k-points): 34 s on 4 vCPUs (Intel Xeon).", "r²SCAN+rVV10 single point with independent-particle optics (9 atoms, 54 k-points, 1 k-point for the optics, 26 empty bands): 11 s on 4 vCPUs (AMD EPYC).", "Together these used 7.8 vCPU-minutes."]}}